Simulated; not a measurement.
{"material": "amorphous SiO₂/largely crystalline HfO₂ with an oxide layer of 50% Be and 50% Sn", "family": "dipole layers between amorphous silica and largely crystalline hafnia", "design": {"dopant": "Sn", "codopant": "Be", "share": 50}, "added_cations_1e14_per_cm2": {"Be": 3.63, "Sn": 3.63}, "method": "Learned potentials made this structure. NEP89 quenched the two films, and PET-MAD relaxed them, and then, with every mass set to 25 u, melted the middle of the stack at 5000 K, held it at 3200 K for 4.5 ps, cooled it to 1400 K in 9 ps and then to 100 K, and relaxed it. r²SCAN at 500 eV (PAW, Γ point, dipole correction) then relaxed it for up to 12 steps, towards 0.12 eV/Å. Atoms tagged 0 stayed where the potentials put them, and those tagged 2 moved as one body. The undoped stacks' and crystalline oxides' values were calculated beforehand in the DFT code, with the same PAW files. A threshold shift is the vacuum step of a blank, which is the same stack with a layer of HfO₂, less this stack's.", "check_against_measurements": "This method missed its check: for six elements, differences between mean shifts were 0.32 V off, where 0.25 was allowed and predicting no change gives 0.44. That supports a large change's direction, and not its size. The other quantities are unchecked. No measured shift was compared for Be. No measured shift was compared for Sn.", "limits": "There is no silicon channel, gate metal or fixed charge, and the layer was put at the interface by hand. The potentials have no explicit long-range electrostatics. PET-MAD's energies favour large dipoles more than r²SCAN's do, so it probably exaggerates differences between layers. The slab's free faces can set its gap. The melt's height is fixed by an assumed volume for each oxide, which the added thickness mostly repeats.", "note": "This is one small glass. Its step scatters from glass to glass by 0.6 to 1.2 V, depending on the layer, so only the mean of many is a prediction. A state's shares are as the DFT code divides it among the atoms, and another division would give other shares.", "zero_of_the_shifts": "The blank only adds HfO₂ to HfO₂, which should shift nothing, yet its vacuum step lies 0.26 ± 0.05 V from that of the stack with no layer, for an unknown cause. So the zero of these shifts is unsure by about that much, and those from the blank were mostly more negative than the measured ones.", "threshold_shift_of_all_cells_V": {"mean": -0.002, "standard_error": 0.074, "cells": 120, "mean_from_the_stack_with_no_layer": 0.257}, "r2SCAN": {"vacuum_step_hafnia_less_silica_eV": -1.591, "slab_gap_eV": 1.073, "highest_filled_state_shares": {"O": 0.92, "Si": 0.02, "Hf": 0.05, "Be": 0.01, "Sn": 0.0}, "lowest_empty_state_shares": {"O": 0.51, "Si": 0.01, "Hf": 0.02, "Be": 0.0, "Sn": 0.46}, "threshold_shift_V": 0.623, "largest_force_left_eV_per_angstrom": 0.585, "dopants": {"Be": {"effective_coordination_number": 3.08, "oxygen_bond_angstrom": 1.569, "share_of_its_oxygens_on_Si": 0.25, "share_of_its_oxygens_on_Hf": 0.75}, "Sn": {"effective_coordination_number": 4.71, "oxygen_bond_angstrom": 2.011, "share_of_its_oxygens_on_Si": 0.11, "share_of_its_oxygens_on_Hf": 0.83}}, "Si_O_Si_bridges": 44, "oxygens_on_one_Si": 8, "O_O_bonds": 0}, "structure_from_the_learned_potentials": {"cell_angstrom": [10.5, 10.5, 29.0], "elements": "O O O Si O O Si O O Si Si Si O O Si Si O Si O Si O Si Si Si O O Si O Si O O O Si Si O O Si O O Si O O Si O O O O O O O O O O Si O Si Si O O Si O O O O O O O O Si O O O O Hf Hf O O O O O O O O Hf Hf O O Hf O O O Hf O O O O Hf Hf O O O O Hf O Hf O O O Hf O Hf Hf O O O O O Hf Hf Hf O O O Hf Hf O O Hf O Hf O O O Hf O Hf O O O O Hf O Hf O Be Be O O Sn O O O O Be O O O O Sn Sn O Sn Be O", "tags": "01101111001111000100001000001101110101111011110100001100111001111000101021211221222121121211111111222211122221221211122112212211122222112112221111111111111111111111", "positions_angstrom": [[9.99, 1.163, 5.616], [6.467, 1.348, 11.034], [6.144, 0.902, 13.689], [6.334, 0.602, 7.406], [10.414, 8.351, 9.535], [7.656, 5.48, 12.612], [8.236, 4.065, 12.106], [0.438, 9.36, 11.753], [8.33, 4.993, 8.109], [7.31, 4.896, 9.373], [10.381, 1.627, 9.464], [4.065, 8.492, 10.022], [8.291, 9.9, 11.141], [0.509, 2.629, 10.521], [10.016, 8.405, 7.997], [2.273, 7.023, 7.226], [2.165, 5.665, 6.328], [7.526, 6.837, 11.738], [5.89, 4.426, 8.692], [10.462, 2.546, 6.405], [2.137, 4.033, 8.397], [7.879, 7.685, 6.183], [3.568, 4.044, 12.266], [8.198, 4.75, 6.492], [9.816, 9.944, 7.496], [5.176, 10.099, 6.854], [4.969, 8.501, 7.076], [7.59, 0.715, 6.388], [3.37, 1.807, 16.105], [7.205, 6.338, 10.183], [8.616, 7.689, 7.62], [3.711, 5.052, 13.53], [0.72, 3.855, 11.513], [9.339, 9.184, 12.206], [2.608, 6.528, 8.751], [7.91, 3.913, 10.5], [9.007, 10.452, 6.171], [2.012, 3.498, 12.427], [3.561, 4.637, 10.691], [7.594, 0.524, 10.227], [4.158, 0.509, 15.469], [3.49, 7.952, 6.632], [4.877, 8.35, 12.242], [8.928, 7.613, 11.953], [8.822, 1.469, 9.775], [4.75, 2.893, 12.34], [8.546, 9.016, 5.419], [9.848, 4.06, 12.348], [6.987, 0.029, 8.771], [0.841, 7.789, 7.275], [8.214, 6.169, 5.649], [1.482, 3.083, 6.044], [4.051, 7.326, 11.194], [6.125, 1.982, 12.498], [6.249, 7.796, 6.338], [5.566, 3.624, 7.293], [2.403, 5.117, 9.629], [6.363, 7.736, 12.408], [0.798, 0.319, 9.577], [2.477, 4.132, 6.813], [10.492, 2.224, 7.988], [7.416, 2.93, 12.879], [4.881, 9.514, 11.035], [2.526, 9.01, 9.839], [4.198, 8.802, 13.601], [5.664, 2.043, 7.606], [4.088, 3.887, 6.665], [4.992, 8.235, 8.665], [0.988, 9.37, 10.236], [6.736, 4.058, 6.245], [1.061, 5.156, 10.562], [9.41, 3.754, 6.062], [3.535, 0.399, 21.567], [1.056, 9.235, 17.768], [2.123, 5.656, 22.052], [1.328, 5.288, 15.905], [1.942, 7.358, 18.153], [8.744, 2.157, 23.532], [8.746, 9.153, 23.533], [2.598, 5.554, 19.903], [1.008, 0.406, 21.767], [6.259, 3.907, 21.767], [0.686, 9.157, 23.579], [3.374, 5.207, 15.534], [10.04, 0.405, 23.159], [10.164, 2.152, 20.106], [5.094, 7.003, 18.469], [2.124, 9.156, 22.052], [4.116, 3.119, 15.456], [8.745, 5.657, 23.534], [7.898, 3.96, 17.92], [3.608, 3.643, 19.33], [9.036, 4.436, 15.447], [4.89, 1.929, 19.852], [7.643, 5.648, 19.882], [5.544, 5.039, 16.198], [3.425, 7.551, 19.467], [6.434, 2.219, 18.459], [8.787, 7.4, 21.575], [3.494, 9.154, 23.525], [8.788, 0.401, 21.576], [0.685, 2.157, 23.58], [6.384, 0.385, 15.612], [2.303, 9.28, 19.926], [9.144, 3.85, 19.564], [6.26, 0.408, 21.767], [3.534, 3.903, 21.569], [1.006, 3.906, 21.764], [4.787, 7.406, 23.154], [5.489, 4.066, 18.811], [7.375, 9.157, 22.06], [2.122, 2.157, 22.052], [4.798, 9.19, 19.622], [5.933, 2.156, 23.58], [2.992, 4.566, 17.619], [7.57, 7.262, 17.807], [0.461, 9.775, 15.954], [4.787, 0.405, 23.152], [10.04, 3.905, 23.158], [9.256, 0.428, 19.461], [2.243, 2.163, 19.847], [1.009, 7.405, 21.766], [6.26, 7.407, 21.769], [1.159, 5.47, 18.0], [4.787, 3.906, 23.153], [5.934, 5.656, 23.581], [5.872, 0.35, 17.912], [6.248, 8.839, 18.249], [7.645, 9.224, 19.745], [7.374, 2.157, 22.059], [3.492, 2.154, 23.522], [3.494, 5.657, 23.524], [0.687, 5.655, 23.579], [10.039, 7.405, 23.158], [0.605, 0.631, 18.418], [9.041, 7.208, 19.228], [3.536, 7.402, 21.567], [3.662, 1.922, 17.719], [10.062, 8.974, 19.167], [8.784, 3.904, 21.576], [7.374, 5.657, 22.061], [5.934, 9.158, 23.58], [3.714, 0.388, 19.256], [8.043, 10.047, 16.002], [0.829, 2.084, 19.023], [0.668, 0.827, 15.672], [6.556, 2.39, 16.27], [0.162, 3.459, 18.042], [6.473, 5.562, 17.938], [8.482, 1.437, 17.904], [9.78, 1.385, 15.312], [7.639, 2.207, 20.04], [1.838, 1.739, 15.763], [9.319, 10.222, 15.138], [10.269, 5.568, 19.643], [5.707, 8.952, 16.226], [9.221, 9.696, 13.681], [3.353, 7.131, 15.728], [3.845, 8.987, 15.576], [10.004, 6.201, 15.256], [10.092, 6.754, 17.421], [9.128, 2.82, 16.496], [5.581, 3.527, 15.849], [3.051, 9.656, 17.46]]}, "structure_after_r2SCAN": {"cell_angstrom": [10.5, 10.5, 29.0], "elements": "O O O Si O O Si O O Si Si Si O O Si Si O Si O Si O Si Si Si O O Si O Si O O O Si Si O O Si O O Si O O Si O O O O O O O O O O Si O Si Si O O Si O O O O O O O O Si O O O O Hf Hf O O O O O O O O Hf Hf O O Hf O O O Hf O O O O Hf Hf O O O O Hf O Hf O O O Hf O Hf Hf O O O O O Hf Hf Hf O O O Hf Hf O O Hf O Hf O O O Hf O Hf O O O O Hf O Hf O Be Be O O Sn O O O O Be O O O O Sn Sn O Sn Be O", "tags": "01101111001111000100001000001101110101111011110100001100111001111000101021211221222121121211111111222211122221221211122112212211122222112112221111111111111111111111", "positions_angstrom": [[9.99, 1.163, 5.616], [6.464, 1.35, 10.912], [6.041, 0.812, 13.483], [6.334, 0.602, 7.406], [10.424, 8.381, 9.534], [7.706, 5.498, 12.674], [8.242, 4.062, 12.116], [0.428, 9.355, 11.74], [8.33, 4.993, 8.109], [7.31, 4.896, 9.373], [10.372, 1.655, 9.465], [4.064, 8.508, 9.989], [8.274, 9.792, 11.002], [0.37, 2.692, 10.57], [10.016, 8.405, 7.997], [2.273, 7.023, 7.226], [2.165, 5.665, 6.328], [7.53, 6.83, 11.718], [5.89, 4.426, 8.692], [10.462, 2.546, 6.405], [2.137, 4.033, 8.397], [7.879, 7.685, 6.183], [3.598, 4.025, 12.113], [8.198, 4.75, 6.492], [9.816, 9.944, 7.496], [5.176, 10.099, 6.854], [4.969, 8.501, 7.076], [7.59, 0.715, 6.388], [3.097, 1.745, 15.779], [7.16, 6.313, 10.208], [8.616, 7.689, 7.62], [3.78, 5.108, 13.298], [0.73, 3.904, 11.511], [9.317, 9.131, 12.091], [2.608, 6.528, 8.751], [7.995, 3.963, 10.512], [9.007, 10.452, 6.171], [2.045, 3.498, 12.365], [3.584, 4.61, 10.574], [7.61, 0.496, 10.175], [3.856, 0.407, 15.194], [3.49, 7.952, 6.632], [4.893, 8.323, 12.155], [8.983, 7.522, 11.892], [8.824, 1.466, 9.778], [4.762, 2.885, 12.222], [8.546, 9.016, 5.419], [9.889, 4.212, 12.457], [6.987, 0.029, 8.771], [0.841, 7.789, 7.275], [8.214, 6.169, 5.649], [1.482, 3.083, 6.044], [4.08, 7.304, 11.118], [6.105, 1.952, 12.358], [6.249, 7.796, 6.338], [5.566, 3.624, 7.293], [2.394, 5.126, 9.586], [6.385, 7.732, 12.398], [0.824, 0.378, 9.628], [2.477, 4.132, 6.813], [10.492, 2.224, 7.988], [7.406, 2.876, 12.78], [4.9, 9.518, 10.998], [2.531, 9.031, 9.826], [4.144, 8.758, 13.481], [5.664, 2.043, 7.606], [4.088, 3.887, 6.665], [4.992, 8.235, 8.665], [1.0, 9.4, 10.224], [6.736, 4.058, 6.245], [1.076, 5.192, 10.564], [9.41, 3.754, 6.062], [3.057, 0.329, 21.208], [0.71, 9.223, 17.444], [1.644, 5.586, 21.693], [1.098, 4.952, 15.231], [1.378, 7.272, 17.791], [8.265, 2.087, 23.172], [8.267, 9.083, 23.174], [2.106, 5.476, 19.497], [0.529, 0.336, 21.407], [5.78, 3.837, 21.408], [0.207, 9.087, 23.219], [3.236, 5.152, 15.212], [9.561, 0.335, 22.8], [9.736, 2.094, 19.749], [4.663, 6.903, 18.155], [1.645, 9.086, 21.693], [3.899, 3.03, 15.138], [8.266, 5.587, 23.175], [7.496, 3.896, 17.564], [3.17, 3.591, 18.999], [8.378, 4.089, 14.883], [4.455, 1.882, 19.575], [7.167, 5.541, 19.562], [5.303, 4.962, 15.872], [2.935, 7.478, 19.094], [5.963, 2.138, 18.172], [8.308, 7.33, 21.215], [3.015, 9.084, 23.166], [8.309, 0.331, 21.216], [0.207, 2.087, 23.22], [6.103, 0.179, 15.354], [1.822, 9.205, 19.549], [8.714, 3.777, 19.216], [5.781, 0.338, 21.407], [3.056, 3.833, 21.21], [0.528, 3.836, 21.405], [4.309, 7.336, 22.794], [5.037, 4.001, 18.427], [6.897, 9.087, 21.7], [1.643, 2.087, 21.692], [4.351, 9.086, 19.366], [5.455, 2.086, 23.221], [2.57, 4.505, 17.22], [7.218, 7.197, 17.588], [0.223, 9.8, 15.638], [4.308, 0.335, 22.793], [9.561, 3.835, 22.799], [8.874, 0.324, 19.15], [1.812, 2.104, 19.465], [0.53, 7.335, 21.406], [5.782, 7.337, 21.409], [0.731, 5.371, 17.546], [4.309, 3.836, 22.794], [5.455, 5.586, 23.222], [5.502, 0.235, 17.652], [5.804, 8.74, 18.022], [7.254, 9.102, 19.482], [6.895, 2.087, 21.699], [3.014, 2.084, 23.163], [3.016, 5.587, 23.164], [0.208, 5.585, 23.219], [9.561, 7.335, 22.799], [0.198, 0.57, 18.107], [8.519, 7.22, 19.13], [3.058, 7.332, 21.208], [3.371, 1.852, 17.399], [9.614, 8.844, 18.672], [8.306, 3.834, 21.216], [6.896, 5.587, 21.701], [5.455, 9.088, 23.221], [3.314, 0.32, 18.99], [7.79, 9.969, 15.779], [0.403, 2.018, 18.685], [0.384, 0.857, 15.354], [6.344, 2.282, 15.932], [-0.303, 3.408, 17.634], [6.101, 5.5, 17.659], [8.023, 1.299, 17.661], [9.465, 1.355, 15.043], [7.182, 2.236, 19.694], [1.567, 1.742, 15.427], [9.074, 10.141, 14.936], [9.778, 5.611, 19.097], [5.377, 8.793, 15.997], [9.037, 9.603, 13.54], [2.939, 7.054, 15.458], [3.504, 8.9, 15.349], [9.777, 5.397, 14.76], [9.692, 6.372, 16.448], [8.53, 2.604, 16.195], [5.357, 3.439, 15.494], [2.746, 9.495, 17.208]]}, "run_times": ["melt and quench of 2 cells with the learned potential PET-MAD, 64 runs (164 atoms): 2,167 to 7,486 s each on 4 vCPUs (AMD EPYC, Intel Xeon).", "r²SCAN relaxation, 128 runs (164 atoms): 135 to 988 s each on 16 vCPUs (AMD EPYC, Intel Xeon).", "HSE06 single point, 4 runs (164 atoms): 730 to 1,393 s each on 16 vCPUs (AMD EPYC, Intel Xeon)."]}